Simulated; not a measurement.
{"formula": "Mg2MnMoO6", "space_group": "P1", "property": "magnetic ordering temperature, exchange couplings and magnons", "method": {"name": "r²SCAN+U (U = 1.7 eV on Mn and 2.7 eV on Mo) fit to collinear orders' energies, with a classical Monte Carlo", "program": "The DFT code and UppASD 6.0.2", "known_error": "On oxides and fluorides with a U it was mostly too low, and came within a quarter of the measured ordering temperature for 7 of 9 in our first test but only 1 of 11 in a second, where it gave 0.1 to 2 times the measured one, and it was far too high for a ferromagnetic iodide."}, "notes": ["These values belong to the calculated collinear order, which may well not be the real one, and another order would have others.", "The couplings are from the energies of collinear orders, with the relaxed crystal held. 28 runs were made, in cells of up to 20 atoms. The k-meshes have 90 to 210 points.", "The Curie–Weiss temperature is much rougher than an ordering temperature, and can have the wrong sign where couplings compete.", "A coupling's neighbours are the number of such pairs that an atom of its first site has, on average.", "With a U the couplings and magnons may still be too strong. Classical spins order too low, which can hide that in the temperature.", "The remaining notes are on the crystal's structure and ground state.", "The gap in r²SCAN+U may be too narrow, but a U on Mo or W can also open a gap in a crystal that is really a metal.", "r²SCAN+U can choose the wrong magnetic order, or give one to a crystal that really has none."], "caution": "Some of these results are doubtful; see the notes after them.", "values": {"curie_temperature_K": null, "mean_field_temperature_K": null, "curie_weiss_temperature_K": 107, "model_keeps_the_order": null, "magnon_bandwidth_meV": null, "mean_spins_with_what_they_induce_μB": {"Mn": 4.0, "Mo": 1.0}, "chief_couplings": [{"pair": "Mn–Mo", "distance_Å": 3.7, "neighbours": 1, "J_meV": 33.9}, {"pair": "Mn–Mo", "distance_Å": 3.72, "neighbours": 1, "J_meV": 15.4}, {"pair": "Mn–Mo", "distance_Å": 3.72, "neighbours": 1, "J_meV": -4.5}, {"pair": "Mn–Mo", "distance_Å": 3.72, "neighbours": 1, "J_meV": -2.2}, {"pair": "Mn–Mo", "distance_Å": 3.79, "neighbours": 1, "J_meV": 9.3}, {"pair": "Mn–Mo", "distance_Å": 3.89, "neighbours": 1, "J_meV": 7.9}, {"pair": "Mo–Mo", "distance_Å": 5.43, "neighbours": 2, "J_meV": -5.1}, {"pair": "Mo–Mo", "distance_Å": 5.46, "neighbours": 2, "J_meV": 1.1}]}, "structure": {"cell": {"a": 5.067, "b": 5.109, "c": 5.426, "alpha": 117.69, "beta": 90.26, "gamma": 118.12}, "sites": [["Mg", "1a", 0, 0, 0], ["Mg", "1a", 0.4868, 0.0056, 0.5094], ["Mn", "1a", 0.2034, 0.4277, 0.633], ["Mo", "1a", 0.6992, 0.4152, 0.1282], ["O", "1a", 0.0787, 0.5165, 0.3435], ["O", "1a", 0.3003, 0.237, 0.8261], ["O", "1a", 0.4054, 0.2361, 0.3294], ["O", "1a", 0.6033, 0.949, 0.8453], ["O", "1a", 0.7729, 0.8578, 0.2989], ["O", "1a", 0.915, 0.5133, 0.8272]], "relaxed_in": "r²SCAN+U (U = 1.7 eV on Mn and 2.7 eV on Mo)", "starting_structure": "a calculated one from the Alexandria database"}, "ground_state": {"method": "r²SCAN+U", "program": "dft", "energy_above_hull_meV_per_atom": 50, "magnetic_order": "ferromagnetic"}, "notes_on_the_results": {"notes": ["They are fitted to E = −Σ J e·e over pairs of unit vectors, so a positive J favours parallel spins. There are 16 couplings, out to 5.5 Å, which take in those of longer bonds. Of the couplings, 8 are too small to tell from none, and taken as none. The fit misses the energies by 0.57 meV per spin, where those energies span 61 meV per spin.", "All of one atom's couplings add up to: Mn +60.0, Mo +52.0 meV.", "Cooled in UppASD, the model ends in a spiral with a period of about 17 Å, 0.91 meV per spin below this order. That gain is 3.2% of the cooled state's energy. In that state the Mn–Mo pairs at 3.72 Å that are parallel in this order have a mean cosine of +0.22, and the Mn–Mo pairs at 3.79 Å that are parallel in this order have a mean cosine of +0.71. The gain is under twice what the fit misses its own energies by, so it doesn't show which state is really lower.", "In a classical Monte Carlo (UppASD) the cooled state orders at 85 K, against 223 K in mean field. Since that state isn't the collinear order that was calculated, neither of its temperatures is given as a value.", "With the same couplings, quantum spins that all had one S would have mean-field and Curie–Weiss temperatures (S + 1)/S times as large as these classical ones. But the model's moments differ in size, and if the real spins do too, no such factor holds."]}, "run_times": {"this_property": ["r²SCAN+U single point, 28 runs (spin-polarised): from 15 s (20 atoms, 90 k-points) to 29 s (20 atoms, 108 k-points) on 16 vCPUs (AMD EPYC), summing to 9.8 min.", "UppASD, classical Heisenberg Monte Carlo temperature scan with the model's ground state (2 spins and 8 couplings per cell, supercells of some thousands of spins): 47 s on 16 vCPUs (Intel Xeon).", "Together these used 2.8 vCPU-hours."]}}